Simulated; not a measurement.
{"formula": "MgTiN2", "space_group": "I4_1/amd", "property": "quasiparticle band gap", "method": {"name": "G₀W₀ from HSE06, without phonons or spin–orbit coupling", "program": "dft", "known_error": "In our tests on six crystals whose gaps in r²SCAN are too narrow to start from, G₀W₀ from HSE06 without spin–orbit coupling was 0.1 to 0.5 eV wider than the measured gap."}, "notes": ["The DFT code gives the quasiparticle levels, and our own scripts extrapolate them in plane waves and k-points and interpolate them onto a denser mesh of k-points."], "values": {"band_gap_eV": 0.94, "gap_type": "direct", "valence_top_at": "Γ", "conduction_bottom_at": "Γ", "least_direct_gap_eV": 0.94, "numerical_error_eV": 0.06, "quasiparticle_weight_at_valence_top": 0.77, "quasiparticle_weight_at_conduction_bottom": 0.78, "gap_between_the_same_states_in_HSE06_eV": 0.75, "gap_between_the_same_states_with_bare_exchange_eV": 8.6}, "structure": {"origin_choice": 2, "cell": {"a": 4.238, "c": 8.628}, "sites": [["Mg", "4a", 0, 0.75, 0.125], ["Ti", "4b", 0, 0.25, 0.375], ["N", "8e", 0, 0.25, 0.1373]], "relaxed_in": "r²SCAN", "starting_structure": "a calculated one from the Alexandria database"}, "ground_state": {"method": "r²SCAN", "program": "dft", "energy_above_hull_meV_per_atom": 38, "band_gap_eV": 0.12, "magnetic_order": "none"}, "notes_on_the_results": {"notes": ["On 216 k-points, with the screening and the empty bands cut off at 100 eV, G₀W₀'s gap is an unconverged 0.67 eV. Extrapolating the mesh, from 75 and 216 points, changes that by 0.00 eV. Extrapolating the basis, by runs with harder PAW files and cutoffs of up to 400 eV on a coarser mesh, and by a remainder that is fitted to higher cutoffs in small cells, changes it by +0.26 eV. The numerical error is about ±0.06 eV, mostly from the basis.", "The remaining notes are on the crystal's structure and ground state.", "The crystal lies 38 meV per atom above another structure of this formula, one from the Materials Project in space group R-3m."]}, "run_times": {"this_property": ["G₀W₀@HSE06 quasiparticle energies with their ground state, 2 runs (8 atoms, 208 bands, 100 eV screening cutoff): 8 s (9 k-points) and 24 s (75 k-points) on 4 vCPUs (Intel Xeon).", "G₀W₀@HSE06 quasiparticle energies with their ground state, 4 runs (8 atoms): from 7 s (9 k-points, 405 bands, 165 eV screening cutoff) to 23 s (6×6×6 k-mesh, 208 bands, 100 eV screening cutoff) on 16 vCPUs, summing to 58 s.", "r²SCAN single point with band energies (8 atoms, 288 k-points, bands at 31 k-points): 5 s on 4 vCPUs (Intel Xeon).", "Together these used 18 vCPU-minutes."]}}